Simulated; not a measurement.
{"formula": "C13H11Br2NO", "space_group": "P-1", "property": "spin–orbit splittings at the band edges", "method": {"name": "r²SCAN with spin–orbit coupling", "program": "dft", "known_error": "In our tests on 11 semiconductors with no atom heavier than tellurium, r²SCAN's split-off energies were typically 5% under the measured ones (in Carrier and Wei, arXiv:cond-mat/0403409), while its gaps are usually too narrow, and its spin splittings have had only one test against measurement (Sakano et al., arXiv:1205.3005)."}, "notes": ["The bands, and so the gap, were made self-consistent with spin–orbit coupling, with no atom moved.", "The crystal has an inversion, which with time reversal keeps every level twofold, so no band's spins are split.", "Coordinates of k are in the reciprocal axes of the conventional cell."], "caution": "The crystal's structure or ground state is in some doubt; see the notes after the results.", "values": {"r²SCAN_gap_without_the_coupling_eV": 1.92, "r²SCAN_gap_with_the_coupling_eV": 1.9, "valence_top_at": "zone-boundary point k = (0, 0.5, 0.5)", "conduction_bottom_at": "zone-boundary point k = (0.5, 0.5, 0.5)", "valence_spin_splitting_meV": 0, "valence_spin_splitting_coefficient_α_eV_Å": 0, "conduction_spin_splitting_meV": 0, "conduction_spin_splitting_coefficient_α_eV_Å": 0}, "structure": {"cell": {"a": 7.06, "b": 9.553, "c": 10.225, "alpha": 68.73, "beta": 85.63, "gamma": 68.76}, "sites": [["C", "2i", 0.0887, 0.1386, 0.1963], ["C", "2i", 0.1241, 0.017, 0.3239], ["C", "2i", 0.1316, 0.2234, 0.9454], ["C", "2i", 0.1585, 0.1015, 0.0747], ["C", "2i", 0.1668, 0.32, 0.7013], ["C", "2i", 0.2263, 0.8551, 0.3344], ["C", "2i", 0.2233, 0.2941, 0.5802], ["C", "2i", 0.2594, 0.9369, 0.0857], ["C", "2i", 0.292, 0.8126, 0.22], ["C", "2i", 0.2887, 0.0325, 0.8327], ["C", "2i", 0.3127, 0.1352, 0.5809], ["C", "2i", 0.3205, 0.9074, 0.9621], ["C", "2i", 0.3452, 0.0078, 0.7045], ["H", "2i", 0.0084, 0.2629, 0.1867], ["H", "2i", 0.0563, 0.3493, 0.9305], ["H", "2i", 0.0754, 0.0443, 0.4174], ["H", "2i", 0.0979, 0.4368, 0.7105], ["H", "2i", 0.2019, 0.3955, 0.4826], ["H", "2i", 0.2865, 0.4747, 0.961], ["H", "2i", 0.3664, 0.688, 0.2293], ["H", "2i", 0.3546, 0.1185, 0.4819], ["H", "2i", 0.3957, 0.7852, 0.9642], ["H", "2i", 0.4079, 0.5317, 0.8358], ["H", "2i", 0.4168, 0.8837, 0.7111], ["O", "2i", 0.2914, 0.4968, 0.86], ["N", "2i", 0.1956, 0.1916, 0.8276], ["Br", "2i", 0.2738, 0.6966, 0.5173], ["Br", "2i", 0.2964, 0.4174, 0.2017]], "relaxed_in": "r²SCAN+rVV10", "starting_structure": "a measured one from the Crystallography Open Database"}, "ground_state": {"method": "r²SCAN+rVV10", "program": "dft", "energy_above_hull_meV_per_atom": 209, "magnetic_order": "none"}, "notes_on_the_results": {"notes": ["Without the coupling, neither edge is a threefold level that lies clear of the other bands, so no split-off energy is given.", "The remaining notes are on the crystal's structure and ground state.", "Its volume ends 6% smaller than in the measured structure from which it began. The calculation leaves out thermal and zero-point expansion.", "In our tests on crystals of molecules, so narrow a gap in r²SCAN+rVV10 was typically 25 to 40% narrower than HSE06's, which may itself be too narrow."]}, "run_times": {"this_property": ["r²SCAN single point, 2 runs (56 atoms): 14 s (24 k-points) and 16 s (80 k-points) on 16 vCPUs.", "r²SCAN single point with band energies, 3 runs (56 atoms, 24 k-points): from 8 s (bands at 15 k-points) to 30 s (bands at 30 k-points) on 16 vCPUs, summing to 55 s.", "r²SCAN+SOC single point with band energies (56 atoms, 24 k-points, with a search for the band edges over many further k-points): 31 s on 16 vCPUs (Intel Xeon).", "Together these used 31 vCPU-minutes."]}}